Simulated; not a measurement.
{"formula": "EuPd3S4", "space_group": "Pm-3n", "property": "Mössbauer parameters", "of": {"nucleus": "151Eu"}, "method": {"name": "r²SCAN", "program": "dft", "known_error": "In our tests its isomer shifts missed 26 measured ones by 1.3 mm/s on average, of a range of 14."}, "notes": ["The parameters are for atoms at rest. Velocities are for the γ ray of 21.54 keV.", "The isomer shift is against EuF₃, from the density at the nucleus by a straight line that is fitted to the measured shifts of 26 sites. It spreads the shifts of Eu(II) about half as widely again as they are measured. For Eu(III) it has held only in oxides and a fluoride. Beside Cl and Br, r²SCAN left that ion partly divalent, and its shift 4 mm/s too low.", "In a metal, Eu that is really trivalent or of intermediate valence can come out too nearly divalent, with a shift that is several mm/s too low.", "The remaining notes are on the crystal's structure and ground state.", "r²SCAN puts Eu's filled 4f levels too high, which narrows the gap of a compound of divalent Eu or closes it, and its volume can be 5% too small.", "r²SCAN can choose the wrong magnetic order in a metal."], "structure": {"cell": {"a": 6.708}, "sites": [["Eu", "2a", 0, 0, 0], ["Pd", "6c", 0.25, 0, 0.5], ["S", "8e", 0.25, 0.25, 0.25]], "relaxed_in": "r²SCAN", "starting_structure": "a calculated one from the Materials Project"}, "values": {"sites": {"Eu": {"isomer_shift_mm_per_s": -6.9, "quadrupole_coupling_mm_per_s": 0}}}, "ground_state": {"method": "r²SCAN", "program": "dft", "energy_above_hull_meV_per_atom": 0, "magnetic_order": "ferromagnetic"}, "notes_on_the_results": {"notes": ["No hyperfine field is given, since in our tests at Eu and Gd its contact part was 3 to 8 times the whole measured field."]}, "run_times": {"this_property": ["r²SCAN single point with electric field gradients, 2 runs (16 atoms, spin-polarised): 29 s (500 k-points) and 30 s (686 k-points) on 16 vCPUs (AMD EPYC)."]}}